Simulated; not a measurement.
{"formula": "KNa2IrN2", "space_group": "Pnnm", "property": "relaxed structure and formation energy", "method": {"name": "r²SCAN", "program": "dft", "known_error": "On compounds other than oxides and halides in our tests, it missed measured formation enthalpies by 0.06 eV per atom and volumes by 1.6% on average. Its competing phases and elements may have used any of our builds. Put on one zero, their energies agreed within 0.13 meV per atom in nine of ten, but about one magnetic run in fifty ended in another state."}, "notes": ["The values with spin–orbit coupling rest on a further run, with no atom moved. All the others leave it out.", "The hull is built from a list of measured and predicted phases of these elements, in the same method. Most of those were relaxed by a learned potential and then loosely by DFT, which in a few left the potential's cell as it was.", "In our tests the cohesive energies of 22 transition metals missed by 0.4 eV per atom on average, and a compound carries its elements' errors in proportion.", "The formation energy is relative to bcc K, bcc Na, fcc Ir and N₂ molecules.", "Our list of phases has no other structure of this formula, so none was compared.", "The gap in r²SCAN is typically 20 to 30% too narrow, by our tests.", "With spin–orbit coupling a gap in r²SCAN is usually too narrow, so it needn't be nearer the real one than the gap without."], "values": {"formation_energy_eV_per_atom": -0.174, "energy_above_hull_meV_per_atom": 14, "cohesive_energy_eV_per_atom": 3.46, "band_gap_eV": 2.54, "gap_is_direct": false, "least_direct_gap_eV": 2.62, "density_g_per_cm3": 4.33, "volume_Å3_per_atom": 19.52, "magnetic_order": "none", "formation_energy_with_spin_orbit_eV_per_atom": -0.173, "band_gap_with_spin_orbit_eV": 2.36, "least_direct_gap_with_spin_orbit_eV": 2.41, "dimensions_of_bonding": 3, "is_polar": false, "nearest_neighbours_Å": {"Ir–N": 1.78, "Na–N": 2.38, "K–N": 2.99}, "neighbours": {"K": "4 N at 2.99 Å [KN₄ square, angles 86 to 94°]", "Na": "3 N (1 at 2.38 and 2 at 2.49 Å) [NaN₃ trigonal plane]", "Ir": "2 N at 1.78 Å (180° apart)", "N": "1 Ir at 1.78 Å, 3 Na (1 at 2.38 and 2 at 2.49 Å) and 2 K at 2.99 Å"}, "shortest_distances_of_other_pairs_Å": {"Na–Ir": 3.08, "K–Na": 3.21, "K–Ir": 3.54, "Na–Na": 3.58}, "lowest_mixture_of_other_formulas": [{"formula": "Na2IrN", "space_group": "P-3m1", "share_of_atoms": 0.542, "formation_energy_eV_per_atom": -0.202, "structure_is_from": "Alexandria"}, {"formula": "KN2", "space_group": "C2/m", "share_of_atoms": 0.25, "formation_energy_eV_per_atom": -0.21, "structure_is_from": "Alexandria"}, {"formula": "K5Ir3N3", "space_group": "P-62m", "share_of_atoms": 0.115, "formation_energy_eV_per_atom": -0.223, "structure_is_from": "Alexandria"}, {"formula": "KNa2", "space_group": "P6_3/mmc", "share_of_atoms": 0.094, "formation_energy_eV_per_atom": -0.003, "structure_is_from": "the Materials Project"}], "energy_above_that_mixture_meV_per_atom": 14}, "structure": {"cell": {"a": 5.56, "b": 9.611, "c": 4.383}, "sites": [["K", "2a", 0, 0, 0], ["Na", "4g", 0.4332, 0.2214, 0], ["Ir", "2c", 0, 0.5, 0], ["N", "4g", 0.2178, 0.6351, 0]], "relaxed_in": "r²SCAN", "before_relaxation": {"source": "a calculated one from the Alexandria database", "space_group": "Pnnm", "cell": {"a": 5.65, "b": 9.94, "c": 4.402}, "sites": [["K", "2a", 0, 0, 0], ["Na", "4g", 0.4547, 0.2147, 0], ["Ir", "2c", 0, 0.5, 0], ["N", "4g", 0.2138, 0.6335, 0]]}}, "notes_on_the_results": {"notes": ["DFT reaches this structure both by itself and after a learned potential has taken the relaxation's first steps. No distortion of lower symmetry was looked for, except any that an order of spins or orbitals brings, so the crystal may be unstable against one.", "Through its 3 N, Na shares corners with 6 Na (Na–N–Na 95 to 123°). That count leaves out K and Ir.", "No moments survive from a start with parallel spins.", "The band gap is indirect, from the zone-boundary point k = (0, 0.5, 0.5) to a point near k = (0.28, 0, 0.37). The least direct gap lies at a point near k = (0.3, 0, 0.47). Here k is in the reciprocal axes of the conventional cell."]}, "run_times": {"relaxation_and_ground_state": ["The learned potential PET-MAD, first guess at the structure, which DFT may not use (12 atoms): 18 s on 4 vCPUs (AMD EPYC).", "r²SCAN single point, 4 runs (12 atoms): from 5 s (24 k-points) to 35 s (40 k-points, spin-polarised) on 4 vCPUs (Intel Xeon), summing to 86 s.", "r²SCAN relaxation, 2 runs (12 atoms, 6 steps): 19 s (24 k-points) and 40 s (48 k-points) on 4 vCPUs (Intel Xeon).", "r²SCAN single point with band energies (12 atoms, 40 k-points, bands at 80 k-points): 7 s on 16 vCPUs (Intel Xeon).", "r²SCAN single point with band energies, 3 runs (12 atoms, 40 k-points): from 14 s (bands at 20 k-points) to 23 s (bands at 10 k-points) on 4 vCPUs (Intel Xeon), summing to 58 s.", "r²SCAN+SOC single point with band energies, 2 runs (12 atoms, 24 k-points): 8 s (with a search for the band edges over many further k-points) and 13 s (bands at 15 k-points) on 16 vCPUs (Intel Xeon).", "Together these used 22 vCPU-minutes."]}}